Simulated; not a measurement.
{"property": "adsorption energy", "adsorbate": "CF3COOH", "adsorbate_name": "trifluoroacetic acid", "adsorbate_formula": "C2HF3O2", "surface": "bare TiN(100)", "series": ["Adsorption of the carboxylic acids, RCOOH, on bare TiN(100), changing the group R", "Adsorption of CF3COOH on the bare (100) faces of cubic nitrides and carbides, changing the compound", "Adsorption of CF3COOH on the metals, nitrides and oxides that meet in selective deposition, changing the surface"], "definition": "The energy of the slab with one adsorbate, less those of the relaxed clean slab and the free adsorbate, so that a negative one means binding. It has no zero-point, thermal or spin–orbit term.", "method": "Plane-wave PAW DFT, with a dipole correction and Gaussian smearing of 0.2 eV, extrapolated to none. r²SCAN+rVV10 relaxed the slabs at a cutoff of 570 eV with a shifted 2×2 mesh, and their energies are single points with a Γ-centred 3×3 mesh. rev-vdW-DF2 and vdW-DF2 each relaxed the lowest structure and its references again, with no search of its own (so a looser form may be lower in it) and with the slab scaled to its own lattice, at 510 eV (570 for vdW-DF2). The free adsorbate is in a box, at Γ with 0.01 eV of smearing. The DFT code's cutoffs are the middle of a smooth edge, and its single points have its search for lower electronic states. The slab's runs have no spin.", "slab": "The slab was cut from the bulk crystal, with 4 atomic layers. The lowest 2 are held at the bulk's places. Its cell has 52 Ti and 52 N, and one adsorbate on one side, which is 0.86 per nm².", "search": "The learned potential PET-MAD with D3 and another learned potential proposed poses from 240 starts and 48 further moves. DFT took a few steps in 13 trials, and went on to relax 6. The search was for the whole molecule, and didn't look for its reactions, whose products may lie much lower. Starts were put in contact, so a barrier may lie between the gas and a structure here.", "known_errors": "Against 5 measured energies of small molecules on RuO₂, IrO₂ and TiN, r²SCAN+rVV10 failed our check. It missed them by 0.47 eV on average (41% of their mean), mostly binding too strongly. The other methods' errors in the energies were 31% in rev-vdW-DF2, 17% in vdW-DF2 and 36% in RPBE. None of those adsorbates had F. Against the RPA on its own structures, on Cu, Ru, Mo and TiN, r²SCAN+rVV10 bound molecules more strongly by 0.42 eV on average (44%, in 38 cases), and atoms and radicals by 0.45 eV (12%, in 17). rev-vdW-DF2 did so by 21% and 13%. In 70 random cases, two searches that were at least as thorough as this one differed by over 0.05 eV in five (by up to 1.2 eV, or about 50%), and in a sixth only one of them found a minimum with the molecule whole. So a lower structure is missed in a few per cent or more. In 25 cases, 1.3 to 2 times the area moved the energy by 0.02 eV on average (1%), and 0.19 at most. On ten metallic faces two more held layers moved CO's and O's energies by 0.06 eV on average (2%), and by 0.13 at most. ", "adsorption_energy_eV": {"r²SCAN+rVV10": -1.86, "rev-vdW-DF2": -1.47, "vdW-DF2": null}, "why_null": {"vdW-DF2": "It didn't keep this form in that functional. It is split into OH (bonded to the surface's Ti) and C2F3O (bonded to the surface's N and Ti). Within the adsorbate 1 C–O bond opened."}, "agreement": "The 2 functionals agree on the sign. They span 0.39 eV, or 21% of r²SCAN+rVV10's value.", "lower_product_from_another_start": {"about": "So in r²SCAN+rVV10 the whole adsorbate is at best metastable. The barrier to this wasn't calculated and may be high, and other products may lie lower.", "binding": "It is split into C2F3O2 (bonded to the surface's Ti) and H (bonded to the surface's N). Within the adsorbate 1 O–H bond opened.", "energy_from_the_same_zero_eV": {"r²SCAN+rVV10": -2.1, "rev-vdW-DF2": -1.8, "vdW-DF2": -1.93}}, "log10_of_the_desorption_rate_per_s": {"about": "Only an estimate, which takes the binding energy for the barrier. Its prefactor of 1e16 per second is assumed, and could be off by two or three powers of ten. Each 0.1 eV of error in the energy is about another, and r²SCAN+rVV10 mostly binds too strongly, so the true rate is probably higher, and may lie outside the range. A reaction may come first.", "150 °C": {"r²SCAN+rVV10": -6, "range_over_the_functionals": [-6, -2]}, "300 °C": {"r²SCAN+rVV10": 0, "range_over_the_functionals": [0, 3]}}, "in_r²SCAN+rVV10": {"geometry": {"about": "A bond here is a distance within 0.4 Å of the sum of two covalent radii, or 0.3 Å with H.", "binding": "2 of its O are each bonded to 1 Ti of the surface; 1 of its C is bonded to 1 N of the surface; 2 of its F are each bonded to 1 Ti of the surface.", "bonds_to_the_surface": {"adsorbate O (which had bonds to 1 C) to surface Ti (which had 5 N among its neighbours)": {"ang": [2.03], "bond_index_ICOBI": [0.48]}, "adsorbate O (which had bonds to 1 C and 1 H) to surface Ti (which had 5 N among its neighbours)": {"ang": [2.18], "bond_index_ICOBI": [0.28]}, "adsorbate C (which had bonds to 1 C and 2 O) to surface N (which had bonds to 5 Ti)": {"ang": [1.46], "bond_index_ICOBI": [1.0]}, "adsorbate F (which had bonds to 1 C) to surface Ti (which had 5 N among its neighbours)": {"ang": [2.5, 2.53], "bond_index_ICOBI": [0.09, 0.09]}}, "height_of_its_lowest_C_over_the_outermost_N_and_Ti_ang": 1.73, "its_most_changed_bonds_free_and_adsorbed_ang": {"C–O": [[1.335, 1.515], [1.194, 1.322]], "C–F": [[1.326, 1.367], [1.34, 1.367], [1.34, 1.319]], "C–C": [[1.545, 1.539]]}, "largest_move_in_the_slab_but_for_H_ang": {"N": 0.28}, "shortest_distance_to_its_periodic_images_ang": 7.29}, "parts_of_the_energy_eV": {"straining_the_slab": 0.86, "straining_the_adsorbate": 2.69, "joining_the_two_in_those_shapes": -5.41}, "rVV10's_term_within_the_whole_eV": -0.45, "bader_charges_e": {"net_on_the_adsorbate's_atoms": -0.53, "at_its_closest_bonds_before_and_after": {"adsorbate O (which had bonds to 1 C)": [-1.18, -1.23], "adsorbate O (which had bonds to 1 C and 1 H)": [-1.14, -1.1], "adsorbate C (which had bonds to 1 C and 2 O)": [1.75, 1.44], "surface N (which had bonds to 5 Ti)": [-1.78, -1.56]}}, "dipole_of_the_free_adsorbate_debye": 2.21, "work_function_clean_and_covered_eV": [2.78, 3.16], "d_band_centre_of_the_clean_site_from_the_fermi_level_eV": {"Ti": 0.83}, "other_relaxed_structures": [{"binding": "1 of its O is bonded to 1 Ti of the surface; 1 of its C is bonded to 1 Ti of the surface.", "closest_bonds": ["adsorbate O (which had bonds to 1 C) to surface Ti (which had 5 N among its neighbours), 1.88 Å", "adsorbate C (which had bonds to 1 C and 2 O) to surface Ti (which had 5 N among its neighbours), 2.26 Å"], "energy_from_the_same_zero_eV": -1.69}, {"binding": "2 of its O are each bonded to 1 Ti of the surface; 1 of its C is bonded to 1 N of the surface; 1 of its F is bonded to 1 Ti of the surface.", "closest_bonds": ["adsorbate O (which had bonds to 1 C) to surface Ti (which had 5 N among its neighbours), 2.01 Å", "adsorbate O (which had bonds to 1 C and 1 H) to surface Ti (which had 5 N among its neighbours), 2.20 Å"], "energy_from_the_same_zero_eV": -1.67}], "structure": {"about": "In Å, from the slab's nearest atom, with z along the outward normal.", "cell_ang": [[10.77, 0.0, 0.0], [0.0, 10.77, 0.0], [0.0, 0.0, 27.0]], "adsorbate": ["O 0.37 -1.61 1.73", "C 0.44 -0.14 1.38", "O 1.65 0.32 1.64", "C -0.61 0.49 2.32", "F -1.85 -0.02 2.08", "F -0.37 0.35 3.61", "F -0.68 1.83 2.05", "H 1.20 -1.75 2.21"], "nearest_atoms_of_the_slab": ["N 0.00 0.00 0.00", "Ti 2.25 0.45 -0.29", "Ti 0.45 -2.20 -0.37", "Ti -0.39 2.17 -0.41", "Ti -2.13 -0.41 -0.40", "N 2.55 -1.67 -0.33", "N 1.70 2.51 -0.32", "N -2.46 1.67 -0.32", "N -1.63 -2.50 -0.31", "N 4.20 0.84 -0.27", "N 0.88 -4.16 -0.26", "N -0.79 4.15 -0.27", "N -4.11 -0.83 -0.27", "Ti 2.96 -3.73 -0.45", "Ti -2.88 3.73 -0.45", "Ti 0.05 0.00 -2.49", "Ti -4.54 1.25 -0.45"]}}, "as_the_other_functionals_relaxed_it": {"rev-vdW-DF2": {"lattice_longer_by_percent": 0.1, "binding": "2 of its O are each bonded to 1 Ti of the surface; 1 of its C is bonded to 1 N of the surface; 1 of its F is bonded to 1 Ti of the surface.", "bond_from_its_O_to_Ti_ang": 2.04}}, "orbital_levels_from_the_vacuum_eV": {"about": "An empty level within 1.2 eV of the vacuum is left out.", "r²SCAN+rVV10": {"free_adsorbate": {"highest_filled": -7.88, "lowest_empty": -2.14}}}, "runs_below": "They are those on the slab with its adsorbate, and any that ran out of memory. The references' had like inputs, and are left out with their warnings. The first steps were stopped after six on purpose, which the DFT code can call a failure.", "run_times": ["relaxations with a learned potential, and not DFT (112 atoms): 38 s on one shared H100.", "search for poses with the learned potential PET-MAD-S 1.6.0 and D3 (112 atoms): 1,098 s on 16 vCPUs (AMD EPYC).", "r²SCAN+rVV10 first steps from several poses in the DFT code, 4 runs (112 atoms): 555 to 1,063 s each on 8 vCPUs (AMD EPYC).", "r²SCAN+rVV10 relaxation, 4 runs (112 atoms): 117 to 550 s each on 8 vCPUs (AMD EPYC).", "r²SCAN+rVV10 single point, 4 runs (112 atoms): 264 to 525 s each on 16 vCPUs (AMD EPYC).", "run in the DFT code that needed more memory: 362 s on 8 vCPUs (AMD EPYC).", "rev-vdW-DF2 relaxation, 2 runs (112 atoms): 150 to 162 s each on 8 vCPUs (AMD EPYC).", "rev-vdW-DF2 single point, 2 runs (112 atoms): 68 to 120 s each on 16 vCPUs (AMD EPYC).", "vdW-DF2 relaxation, 2 runs (112 atoms): 231 to 1,138 s each on 8 vCPUs (AMD EPYC).", "vdW-DF2 single point, 2 runs (112 atoms): 111 to 122 s each on 16 vCPUs (AMD EPYC)."]}